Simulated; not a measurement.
{"formula": "BaBiO3", "space_group": "C2/m", "property": "core-level binding energy in X-ray photoemission", "of": {"line": "Ba 3d5/2"}, "method": {"name": "HSE06 without the valence electrons' spin–orbit coupling, with a core electron taken out of one atom in a supercell of 40 atoms, and the valence electrons relaxed (ΔSCF)", "program": "dft", "known_error": "In our tests without moments, this calculation in HSE06 put 15 measured lines of elements past Ti too low by 0.4 to 2.8 eV, and in our runs it put the 3d lines of Ba and Cs about 5 eV below estimates that add r²SCAN's shift to the metal's measured line, so only differences between one element's crystals should be set against measurements."}, "notes": ["The hole leaves the supercell charged. The DFT code adds 0.28 eV for its periodic images, with the electrons' permittivity of 8.1 to 8.8 that it gives in r²SCAN.", "Counted from the valence band's top, an energy tells as much of that top as of the atom's charge, and a spectrum that is counted from the Fermi level would lie higher.", "The energies are the calculation's own, with no measured line to set their scale. In the supercell, the DFT code's search for a lower state of the electrons was off. Satellites, vibrations and surfaces are left out."], "caution": "The crystal's structure or ground state is in some doubt; see the notes after the results.", "values": {"binding_energy_from_the_valence_band_top_eV": 775.0, "counted_from": "the valence band's top"}, "structure": {"cell": {"a": 10.641, "b": 6.15, "c": 6.207, "beta": 125.33}, "sites": [["Ba", "4i", 0.2489, 0, 0.7425], ["Bi", "2a", 0, 0, 0], ["Bi", "2d", 0, 0.5, 0.5], ["O", "4i", 0.2606, 0, 0.1886], ["O", "8j", 0.0396, 0.2577, 0.3011]], "relaxed_in": "r²SCAN", "starting_structure": "a measured one from the Crystallography Open Database"}, "ground_state": {"method": "r²SCAN", "program": "dft", "energy_above_hull_meV_per_atom": 0, "magnetic_order": "none"}, "notes_on_the_results": {"notes": ["The same calculation in plain r²SCAN gives 778.16 eV. Part of that difference is the core's own, and alike in all of the element's crystals.", "The remaining notes are on the crystal's structure and ground state.", "In r²SCAN, a gap as narrow as this crystal's is often half the real one, or less."]}, "run_times": {"this_property": ["HSE06 single point (10 atoms, 48 k-points): 14 s on 16 vCPUs (Intel Xeon).", "r²SCAN DFPT permittivity and Born charges with their ground state (10 atoms, 192 k-points, 726-point k-mesh for the density and further k-points of its own for the field's response): 1.8 min on 16 vCPUs (AMD EPYC).", "pydefect, image-charge correction: 2 s on 4 vCPUs (AMD EPYC).", "HSE06 ΔSCF core-level binding energy from a ground state and a spin-polarised core-hole run (40 atoms, 12 k-points): 21 min on 16 vCPUs (AMD EPYC).", "r²SCAN single point (10 atoms, 48 k-points): 7 s on 4 vCPUs (AMD EPYC).", "r²SCAN ΔSCF core-level binding energy from a ground state and a spin-polarised core-hole run (40 atoms, 12 k-points): 43 s on 16 vCPUs (AMD EPYC).", "Together these used 6.2 vCPU-hours."]}}